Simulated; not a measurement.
{"formula": "BiMnGaO5", "space_group": "Pbam", "property": "Bader charges", "method": {"name": "r²SCAN+U (U = 1.7 eV on Mn), with Bader's analysis of the density", "program": "our DFT code", "known_error": "In our tests on over 100 crystals, our DFT code's and VASP's mean charges of an element differed by 0.01 e in the median, and by about 0.3 e at most, in perchlorates, where our DFT code's match a calculation with all the electrons."}, "notes": ["Sites are numbered by element in the order of the structure's list, and are given only where an element's atoms differ by 0.05 e or more.", "A Bader charge is not an oxidation state: in a salt it's usually smaller, and in an alloy it also counts how the atoms share the space.", "Our own script averages the atoms' charges, and gives any maximum of the density on a bond between two like atoms of a non-metal or metalloid to those atoms.", "The values leave out spin–orbit coupling.", "The remaining notes are on the crystal's structure and ground state.", "In our tests on oxides, the gap in r²SCAN with a U missed measured ones by 0.5 eV on average, and was about as often too wide as too narrow.", "r²SCAN+U can choose the wrong magnetic order, or give one to a crystal that really has none."], "caution": "The crystal's structure or ground state is in some doubt; see the notes after the results.", "structure": {"cell": {"a": 7.479, "b": 8.577, "c": 5.746}, "sites": [["Bi", "4g", 0.1451, 0.3355, 0], ["Mn", "4e", 0, 0, 0.2549], ["Ga", "4h", 0.1121, 0.6455, 0.5], ["O", "4f", 0, 0.5, 0.2824], ["O", "4g", 0.1547, 0.0531, 0], ["O", "4h", 0.1491, 0.0712, 0.5], ["O", "8i", 0.1079, 0.7988, 0.2531]], "relaxed_in": "r²SCAN+U (U = 1.7 eV on Mn)", "starting_structure": "a guess, made by putting other elements into another crystal's structure, and relaxing or resizing it with learned potentials"}, "values": {"mean_charges_e": {"Bi": 2.04, "Mn": 2.01, "Ga": 1.98, "O": -1.21}, "charges_of_unlike_sites_e": {"O1": -1.29, "O2": -1.14, "O3": -1.17, "O4": -1.21}, "mean_basin_volumes_Å3": {"Bi": 16.2, "Mn": 6.7, "Ga": 8.2, "O": 12.2}}, "ground_state": {"method": "r²SCAN+U", "program": "our DFT code", "energy_above_hull_meV_per_atom": 0, "magnetic_order": "antiferromagnetic"}, "notes_on_the_results": {"notes": ["The remaining notes are on the crystal's structure and ground state.", "In rougher runs, whose k-points may differ, another magnetic order has nearly the lowest one's energy, and a gap in r²SCAN+U that is about 0.3 eV narrower."]}, "run_times": {"this_property": ["Our DFT code, r²SCAN+U single point with Bader charges (32 atoms, 128 k-points, spin-polarised): 62 s on 16 vCPUs (AMD EPYC)."]}}